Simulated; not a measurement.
{"formula": "Mo12PtGe3", "space_group": "Pmmm", "property": "optical response and colour of a metal", "method": {"name": "r²SCAN", "program": "dft", "known_error": "In our tests on 21 metals, its reflectance near 633 nm missed the measured one by 4 percentage points in the median, but by 19 to 28 in copper, TiN and AuAl₂, and in an earlier test by 38 in VN."}, "notes": ["The spectrum is that of independent particles, without local fields or spin–orbit coupling. The free electrons' damping isn't calculated, but taken as 0.1 eV. The transitions between bands are smeared by 0.1 eV, and their lifetimes, which would smooth peaks and dips, are left out.", "A reflectance is a flat surface's at normal incidence, and the colour is that of its mirror reflection in daylight. They and ε are means over polarisations. The film is free-standing and has that mean ε, and the sunlight is AM1.5G. The sphere is far smaller than the wavelength, and a value for a range is a mean over photon energy.", "The lowest plasmon is taken as the first energy at which ε₁ rises through zero with an ε₂ under 2, or under 5 if that zero is sharp. The strongest peak of energy loss can lie far higher. Over 8 eV ε₁ often grazes zero, so the plasmon can be many eV wide, and another zero could have counted. Its energy hasn't been tested against measurement."], "values": {"unscreened_plasma_energy_of_free_electrons_eV": 3.82, "least_unscreened_plasma_energy_over_polarisations_eV": 2.84, "polarisation_of_plasmon_and_onset": "along a", "lowest_plasmon_eV": 23.47, "interband_onset_eV": null, "reflectance_percent": {"450 nm": 61, "550 nm": 62, "633 nm": 64, "650 nm": 64}, "permittivity_at_633_nm": {"ε1": -0.34, "ε2": 38}, "interband_ε2": {"0.5 eV": 110, "0.75 eV": 65, "1 eV": 50, "1.25 eV": 43, "1.5 eV": 45, "2 eV": 37, "3 eV": 24, "5 eV": 12}, "plasmonic_quality_−ε1/ε2_at_633_nm": 0.01, "colour_CIELAB": {"L*": 83, "a*": 1, "b*": 1, "C*": 1}, "sunlight_absorbed_by_an_opaque_piece_percent": 35, "daylight_through_a_10_nm_film_percent": 12, "width_of_hyperbolic_range_eV": 0.0, "absorption_of_a_small_sphere_in_water_um2_per_um3": {"400 to 700 nm": 8.7, "700 to 1350 nm": 3.1}, "mean_interband_ε2_from_800_to_2500_nm": 57}, "structure": {"cell": {"a": 4.944, "b": 4.952, "c": 9.9}, "sites": [["Mo", "2m", 0, 0.2443, 0], ["Mo", "2n", 0, 0.2511, 0.5], ["Mo", "2s", 0.5, 0, 0.1275], ["Mo", "2s", 0.5, 0, 0.376], ["Mo", "4x", 0.2461, 0.5, 0.2513], ["Pt", "1f", 0.5, 0.5, 0], ["Ge", "1h", 0.5, 0.5, 0.5], ["Ge", "2q", 0, 0, 0.2506]], "relaxed_in": "r²SCAN", "starting_structure": "a guess, made by putting other elements into another crystal's structure, and relaxing or resizing it with learned potentials"}, "ground_state": {"method": "r²SCAN", "program": "dft", "energy_above_hull_meV_per_atom": 4, "magnetic_order": "none"}, "notes_on_the_results": {"notes": ["The free electrons' plasma energy is 3.82 eV (4.4 along a, 4.1 along b and 2.8 along c). The plasmon is given for light polarised along a, where the crystal conducts best. That polarisation's ε₁ first rises through zero at 1.15 eV, but with an ε₂ of 40 that is too damped to count as a plasmon. The lowest zero that is sharp, or has little loss, is the plasmon at 23.47 eV.", "For light polarised along a, the ε₂ of the transitions between bands is already over 1 at 0.3 eV, the lowest energy that is looked at, so no onset is given. A clear window, in which it stays under 1 just above the plasmon, is looked for only where the plasmon lies under 5 eV.", "At 633 nm, by axis, ε is 0.87 + 38i along a, −0.88 + 38i along b and −1.0 + 39i along c.", "The absorption of a small sphere of it in water has no strong, clear peak between 0.5 and 5 eV, but rises to 43 μm² per μm³ by 5 eV. The sphere's plasmon needs ε₁ near −3.5 and a small ε₂.", "From 1.74 eV to 2.08 eV, ε₁ is negative for one polarisation and positive for another, and that is the widest of several such stretches. But to count as hyperbolic it has to be larger in size than ε₂ in both, and no such range is 0.05 eV wide. Within that stretch it comes nearest at 1.80 eV, where ε is 2.5 + 40i along a, 0.88 + 43i along b and −1.5 + 43i along c."]}, "run_times": {"this_property": ["r²SCAN single point with independent-particle optics (16 atoms, 252 k-points, 126-point k-mesh for the optics, 256 bands, k·p interpolation between the k-points): 4.2 min on 4 vCPUs (AMD EPYC)."]}}